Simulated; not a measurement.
{"formula": "Pt15AgZn4", "space_group": "P4/mmm", "property": "relaxed structure and formation energy", "method": {"name": "r²SCAN", "program": "our DFT code", "known_error": "On alloys and other crystals with few anions or none in our tests, it missed measured formation enthalpies by 0.05 eV per atom and volumes by 1.5% on average. Its competing phases and elements may have used any of our builds. Put on one zero, their energies agreed within 0.13 meV per atom in nine of ten, but about one magnetic run in fifty ended in another state."}, "notes": ["A learned potential took the relaxation's first steps, and DFT finished it. No distortion of lower symmetry was looked for, except any that an order of spins or orbitals brings, so the crystal may be unstable against one.", "The values with spin–orbit coupling rest on a further run, with no atom moved. All the others leave it out. In our tests on six compounds, our DFT code and VASP differed by 0.01 eV per atom on average in the coupling's effect on the formation energy.", "The hull is built from a list of measured and predicted phases of these elements, in the same method. Most of those were relaxed by a learned potential and then loosely by DFT, which in a few left the potential's cell as it was.", "In our tests the cohesive energies of 22 transition metals missed by 0.4 eV per atom on average, and a compound carries its elements' errors in proportion.", "The states at the Fermi level are averaged over about 0.1 eV.", "A label such as Pt1 counts that element's sites, in the structure's order.", "The formation energy is relative to fcc Pt, fcc Ag and hcp Zn.", "Our list of phases has no other structure of this formula, so none was compared."], "structure": {"cell": {"a": 3.914, "c": 19.514}, "sites": [["Pt", "1a", 0, 0, 0], ["Pt", "2e", 0, 0.5, 0.5], ["Pt", "2g", 0, 0, 0.2028], ["Pt", "2g", 0, 0, 0.4005], ["Pt", "4i", 0, 0.5, 0.1045], ["Pt", "4i", 0, 0.5, 0.3016], ["Ag", "1c", 0.5, 0.5, 0], ["Zn", "2h", 0.5, 0.5, 0.2027], ["Zn", "2h", 0.5, 0.5, 0.4013]], "relaxed_in": "r²SCAN", "before_relaxation": {"source": "a calculated one from the Alexandria database", "space_group": "P4/mmm", "cell": {"a": 3.94, "c": 19.789}, "sites": [["Pt", "1a", 0, 0, 0], ["Pt", "2e", 0, 0.5, 0.5], ["Pt", "2g", 0, 0, 0.2026], ["Pt", "2g", 0, 0, 0.4005], ["Pt", "4i", 0, 0.5, 0.1042], ["Pt", "4i", 0, 0.5, 0.3015], ["Ag", "1c", 0.5, 0.5, 0], ["Zn", "2h", 0.5, 0.5, 0.2027], ["Zn", "2h", 0.5, 0.5, 0.4011]]}}, "values": {"formation_energy_eV_per_atom": -0.292, "energy_above_hull_meV_per_atom": 14, "cohesive_energy_eV_per_atom": 4.99, "band_gap_eV": 0.0, "states_at_fermi_level_per_eV_per_atom": 0.82, "unenhanced_sommerfeld_coefficient_mJ_per_K2_per_mol_of_atoms": 1.94, "density_g_per_cm3": 18.31, "volume_Å3_per_atom": 14.94, "magnetic_order": "none", "formation_energy_with_spin_orbit_eV_per_atom": -0.268, "band_gap_with_spin_orbit_eV": 0.0, "states_at_fermi_level_with_spin_orbit_per_eV_per_atom": 0.89, "dimensions_of_bonding": 3, "is_polar": false, "nearest_neighbours_Å": {"Pt–Pt": 2.74, "Pt–Zn": 2.74, "Pt–Ag": 2.77}, "neighbours": {"Pt1": "4 Ag at 2.77 Å and 8 Pt at 2.83 Å [cuboctahedron]", "Pt2, Pt3, Pt4 and Pt6": "4 Zn at 2.75 to 2.77 Å and 8 Pt at 2.74 to 2.77 Å [cuboctahedron]", "Pt5": "2 Zn at 2.74 Å, 8 Pt (2 at 2.74, 4 at 2.77 and 2 at 2.83 Å) and 2 Ag at 2.83 Å [cuboctahedron]", "Ag": "12 Pt (4 at 2.77 and 8 at 2.83 Å) [cuboctahedron]", "Zn1 and Zn2": "12 Pt at 2.74 to 2.77 Å [cuboctahedron]"}, "shortest_distances_of_other_pairs_Å": {"Zn–Zn": 3.85, "Ag–Ag": 3.91, "Ag–Zn": 3.96}, "lowest_mixture_of_other_formulas": [{"formula": "Pt3Zn", "space_group": "Pm-3m", "share_of_atoms": 0.6, "formation_energy_eV_per_atom": -0.364, "structure_is_from": "the Materials Project"}, {"formula": "Pt5Zn", "space_group": "Cmmm", "share_of_atoms": 0.3, "formation_energy_eV_per_atom": -0.267, "structure_is_from": "Alexandria"}, {"formula": "PtAg", "space_group": "R-3m", "share_of_atoms": 0.1, "formation_energy_eV_per_atom": -0.082, "structure_is_from": "the Materials Project"}], "energy_above_that_mixture_meV_per_atom": 14}, "notes_on_the_results": {"notes": ["No lower state came from starting with parallel or opposed spins."]}, "run_times": {"relaxation_and_ground_state": ["The learned potential PET-MAD, first guess at the structure, which DFT may not use (20 atoms): 11 s on 4 vCPUs (AMD EPYC).", "Our DFT code, r²SCAN single point, 2 runs (20 atoms): 24 s (32 k-points, spin-polarised) and 36 s (128 k-points, light settings) on 4 vCPUs (Intel Xeon).", "Our DFT code, r²SCAN single point, 13 runs (20 atoms): from 13 s to 75 s (both of those: 128 k-points, spin-polarised, light settings) on 16 vCPUs (Intel Xeon), summing to 6.2 min.", "Our DFT code, r²SCAN relaxation, 2 runs (20 atoms): 13 s (128 k-points, 5 steps) and 47 s (864 k-points, 4 steps) on 16 vCPUs (Intel Xeon).", "Our DFT code, r²SCAN single point with band energies (20 atoms, 144 k-points, bands at 96 k-points): 34 s on 16 vCPUs (Intel Xeon).", "Our DFT code, r²SCAN single point with density of states (20 atoms, 98 k-points, 784-point k-mesh for the density of states): 15 s on 16 vCPUs (Intel Xeon).", "Our DFT code, r²SCAN+SOC single point with density of states (20 atoms, 98 k-points, 784-point k-mesh for the density of states): 2.0 min on 16 vCPUs (Intel Xeon).", "Together these used 2.7 vCPU-hours."]}}